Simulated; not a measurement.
{"formula": "Sr2PtTiO6", "space_group": "P2_1/c", "property": "relaxed structure and formation energy", "method": {"name": "r²SCAN", "program": "our DFT code", "known_error": "On oxides and halides in our tests, it missed measured formation enthalpies by 0.07 eV per atom and volumes by 1% on average. Its competing phases and elements may have used any of our builds. Put on one zero, their energies agreed within 0.13 meV per atom in nine of ten, but about one magnetic run in fifty ended in another state."}, "notes": ["A learned potential took the relaxation's first steps, and DFT finished it. No distortion of lower symmetry was looked for, except any that an order of spins or orbitals brings, so the crystal may be unstable against one.", "The values with spin–orbit coupling rest on a further run, with no atom moved. All the others leave it out. In our tests on six compounds, our DFT code and VASP differed by 0.01 eV per atom on average in the coupling's effect on the formation energy.", "The hull is built from a list of measured and predicted phases of these elements, in the same method. Most of those were relaxed by a learned potential and then loosely by DFT, which in a few left the potential's cell as it was.", "In our tests the cohesive energies of 22 transition metals missed by 0.4 eV per atom on average, and a compound carries its elements' errors in proportion.", "A label such as O1 counts that element's sites, in the structure's order.", "The formation energy is relative to fcc Sr (ferromagnetic in r²SCAN, unlike the real metal; the moments lower that metal by about 8 meV per Sr atom), fcc Pt, ω-Ti (lower in r²SCAN than its usual form) and O₂ molecules.", "Our list of phases has no other structure of this formula, so none was compared.", "In our tests on compounds of Rh, Ir, Pd, Pt or Au with oxygen or a halogen, the gap in r²SCAN was typically 30 to 50% narrower than HSE06's, which may itself be too wide.", "With spin–orbit coupling a gap in r²SCAN is usually too narrow, so it needn't be nearer the real one than the gap without."], "values": {"formation_energy_eV_per_atom": -2.592, "energy_above_hull_meV_per_atom": 0, "cohesive_energy_eV_per_atom": 5.69, "band_gap_eV": 1.44, "gap_is_direct": true, "least_direct_gap_eV": 1.44, "density_g_per_cm3": 7.06, "volume_Å3_per_atom": 12.09, "magnetic_order": "none", "formation_energy_with_spin_orbit_eV_per_atom": -2.604, "band_gap_with_spin_orbit_eV": 1.33, "least_direct_gap_with_spin_orbit_eV": 1.36, "dimensions_of_bonding": 3, "is_polar": false, "nearest_neighbours_Å": {"Ti–O": 1.95, "Pt–O": 2.0, "Sr–O": 2.54}, "neighbours": {"Sr": "12 O at 2.54 to 3.04 Å [SrO₁₂ cuboctahedron]", "Pt": "6 O at 2.00 Å [PtO₆ octahedron]", "Ti": "6 O at 1.95 Å [TiO₆ octahedron]", "O1": "1 Ti at 1.95 Å, 1 Pt at 2.00 Å (Ti–O–Pt 165°) and 4 Sr at 2.54 to 3.04 Å", "O2": "1 Ti at 1.95 Å, 1 Pt at 2.00 Å (Ti–O–Pt 167°) and 4 Sr at 2.58 to 3.03 Å", "O3": "1 Ti at 1.95 Å, 1 Pt at 2.00 Å (Ti–O–Pt 167°) and 4 Sr at 2.58 to 3.03 Å"}, "shortest_distances_of_other_pairs_Å": {"Sr–Pt": 3.34, "Sr–Ti": 3.34, "Sr–Sr": 3.91, "Pt–Ti": 3.92}, "lowest_mixture_of_other_formulas": [{"formula": "Sr4PtTi3O12", "space_group": "P-1", "share_of_atoms": 0.667, "formation_energy_eV_per_atom": -3.027, "structure_is_by_analogy": true}, {"formula": "SrPtO3", "space_group": "Cmcm", "share_of_atoms": 0.333, "formation_energy_eV_per_atom": -1.721, "structure_is_by_analogy": true}], "energy_above_that_mixture_meV_per_atom": -1}, "structure": {"cell": {"a": 5.576, "b": 5.534, "c": 9.616, "beta": 125.42}, "sites": [["Sr", "4e", 0.2515, 0.0105, 0.7497], ["Pt", "2a", 0, 0, 0], ["Ti", "2d", 0.5, 0, 0.5], ["O", "4e", 0.2074, 0.0019, 0.2536], ["O", "4e", 0.2614, 0.7305, 0.024], ["O", "4e", 0.2941, 0.2365, 0.0241]], "relaxed_in": "r²SCAN", "before_relaxation": {"source": "a guess, made by putting other elements into another crystal's structure, and relaxing or resizing it with learned potentials", "space_group": "P2_1/c", "cell": {"a": 5.578, "b": 5.539, "c": 9.624, "beta": 125.4}, "sites": [["Sr", "4e", 0.2518, 0.01, 0.7501], ["Pt", "2a", 0, 0, 0], ["Ti", "2d", 0.5, 0, 0.5], ["O", "4e", 0.2078, 0.0021, 0.254], ["O", "4e", 0.2608, 0.7286, 0.0243], ["O", "4e", 0.2963, 0.2355, 0.0243]]}}, "notes_on_the_results": {"notes": ["Through its 12 O, Sr shares faces with 6 Sr, 4 Pt and 4 Ti, and corners with 12 Sr. Through its 6 O, Pt shares faces with 8 Sr, and corners with 6 Ti. Through its 6 O, Ti shares faces with 8 Sr, and corners with 6 Pt.", "The relaxed crystal is itself among the listed phases, one built by analogy with a form of Sr₂FePtO₆.", "No moments survive from a start with parallel spins.", "The band gap is direct, at Γ. The valence bands are as high at the zone-boundary point k = (0.5, 0.5, −0.5), to within 0.01 eV. Here k is in the reciprocal axes of the conventional cell."]}, "run_times": {"relaxation_and_ground_state": ["The learned potential PET-MAD, first guess at the structure, which DFT may not use (20 atoms): 10 s on 4 vCPUs (AMD EPYC).", "Our DFT code, r²SCAN single point, 2 runs (20 atoms): 9 s (24 k-points) and 17 s (36 k-points, spin-polarised) on 4 vCPUs (AMD EPYC).", "Our DFT code, r²SCAN relaxation, 2 runs (20 atoms): 9 s (36 k-points, 7 steps) and 15 s (150 k-points, 2 steps) on 16 vCPUs (AMD EPYC).", "Our DFT code, r²SCAN single point with band energies, 2 runs (20 atoms, 36 k-points): 8 s (bands at 42 k-points) and 10 s (bands at 92 k-points) on 16 vCPUs (AMD EPYC).", "Our DFT code, r²SCAN single point with band energies, 2 runs (20 atoms, 36 k-points): 13 s (bands at 10 k-points) and 18 s (bands at 20 k-points) on 4 vCPUs (AMD EPYC).", "Our DFT code, r²SCAN+SOC single point with band energies, 2 runs (20 atoms, 24 k-points): 12 s (bands at 11 k-points) and 16 s (with a search for the band edges over many further k-points) on 16 vCPUs (AMD EPYC).", "Together these used 23 vCPU-minutes."]}}